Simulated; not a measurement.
{"formula": "KAgScCl5", "space_group": "C2/c", "property": "Bader charges", "method": {"name": "r²SCAN+rVV10, with Bader's analysis of the density", "program": "our DFT code", "known_error": "In our tests on over 100 crystals, our DFT code's and VASP's mean charges of an element differed by 0.01 e in the median, and by about 0.3 e at most, in perchlorates, where our DFT code's match a calculation with all the electrons."}, "notes": ["A Bader charge is not an oxidation state: in a salt it's usually smaller, and in an alloy it also counts how the atoms share the space.", "Our own script averages the atoms' charges, and gives any maximum of the density on a bond between two like atoms of a non-metal or metalloid to those atoms.", "The remaining notes are on the crystal's structure and ground state.", "r²SCAN+rVV10 puts Cu's and Ag's filled d levels too high, so such a compound's gap is typically 1 to 2 eV too narrow, and can close."], "values": {"mean_charges_e": {"K": 0.88, "Ag": 0.61, "Sc": 2.02, "Cl": -0.7}, "mean_basin_volumes_Å3": {"K": 21.9, "Ag": 23.5, "Sc": 9.7, "Cl": 31.2}}, "structure": {"cell": {"a": 8.028, "b": 11.784, "c": 9.293, "beta": 105.87}, "sites": [["K", "4e", 0, 0.3555, 0.25], ["Ag", "4e", 0, 0.6655, 0.25], ["Sc", "4a", 0, 0, 0], ["Cl", "4e", 0, 0.0825, 0.25], ["Cl", "8f", 0.1158, 0.1853, 0.5997], ["Cl", "8f", 0.1963, 0.4364, 0.9734]], "relaxed_in": "r²SCAN+rVV10", "starting_structure": "a calculated one from the Alexandria database"}, "ground_state": {"method": "r²SCAN+rVV10", "program": "our DFT code", "energy_above_hull_meV_per_atom": 41, "magnetic_order": "none"}, "run_times": {"this_property": ["Our DFT code, r²SCAN+rVV10 single point with Bader charges (16 atoms, 96 k-points): 11 s on 16 vCPUs (AMD EPYC)."]}}